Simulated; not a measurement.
{"formula": "MnCuAu6", "space_group": "C2/m", "property": "Mössbauer parameters", "of": {"nucleus": "197Au"}, "method": {"name": "r²SCAN", "program": "dft", "known_error": "Those of linear gold(I) were 11 to 38% too small, and those of square-planar gold(III) up to 1.9 mm/s off, most of all where the measured one is near zero. These runs use the DFT code's usual PAW data, as the ground state did."}, "notes": ["The hyperfine field rests on the calculated magnetic order, leaves out its orbital and dipolar parts, which can be as large, and isn't given as a value. It has hardly been tested at this nucleus, and may be several times off.", "Spin–orbit coupling is left out, which can move the gradients at and beside Au. In our tests it moved some heavy elements' by next to nothing, and Bi's in Bi₂Se₃ by over half.", "The gradients are those of the magnetic state, whose order, uneven filling of the orbitals or slight distortion can give a site a gradient or an asymmetry that the structure's symmetry forbids.", "The remaining notes are on the crystal's structure and ground state.", "r²SCAN can give a metal moments that are too large, or that the real one lacks, and can choose the wrong order."], "caution": "Some of these results are doubtful; see the notes after them.", "values": {"sites": {"Au1": {"isomer_shift_mm_per_s": null, "quadrupole_splitting_mm_per_s": 0.29, "Vzz_1e21_V_per_m2": 2.71, "asymmetry": 0.13, "Vzz_axis": "at 80° to its shortest bond (to Au)", "contact_hyperfine_field_T": null}, "Au2": {"isomer_shift_mm_per_s": null, "quadrupole_splitting_mm_per_s": 0.42, "Vzz_1e21_V_per_m2": 3.86, "asymmetry": 0.37, "Vzz_axis": "at 85° to its shortest bond (to Au)", "contact_hyperfine_field_T": null}, "Au3": {"isomer_shift_mm_per_s": null, "quadrupole_splitting_mm_per_s": -0.86, "Vzz_1e21_V_per_m2": -8.08, "asymmetry": 0.08, "Vzz_axis": "at 90° to its shortest bond (to Cu)", "contact_hyperfine_field_T": null}}}, "structure": {"cell": {"a": 9.154, "b": 4.008, "c": 8.041, "beta": 116.17}, "sites": [["Mn", "2a", 0, 0, 0], ["Cu", "2c", 0, 0, 0.5], ["Au", "4i", 0.2492, 0, 0.3761], ["Au", "4i", 0.2511, 0, 0.8739], ["Au", "4i", 0.4994, 0, 0.2544]], "relaxed_in": "r²SCAN", "starting_structure": "a calculated one from the Alexandria database"}, "ground_state": {"method": "r²SCAN", "program": "dft", "energy_above_hull_meV_per_atom": 21, "magnetic_order": "antiferromagnetic"}, "notes_on_the_results": {"notes": ["The parameters are for atoms at rest. Velocities are for the γ ray of 77.3 keV. The splitting has the sign of eQVzz, for the ground level's tabulated quadrupole moment Q of +547 mb (Stone, IAEA, INDC(NDS)-0833, 2021). A site's number counts its element's sites in the structure's order.", "At Au1 the isomer shift comes out as +0.38 mm/s.", "At Au1, a coarser mesh of k-points changes the quadrupole splitting by 0.04 mm/s.", "At Au1 the calculation gives a contact hyperfine field of size 33.6 T.", "At Au2 the isomer shift comes out as +0.79 mm/s.", "At Au2, a coarser mesh of k-points changes the quadrupole splitting by 0.04 mm/s.", "At Au2 the calculation gives a contact hyperfine field of size 82.2 T.", "At Au3 the isomer shift comes out as +0.74 mm/s.", "At Au3, a coarser mesh of k-points changes the quadrupole splitting by 0.05 mm/s.", "At Au3 the calculation gives a contact hyperfine field of size 52.6 T.", "By Löwdin's projections in the DFT code, Au1's d orbitals hold 9.75 electrons, and dxy + dx²−y² − (dxz + dyz)/2 − dz² is 0.00, with z along the axis of Vzz; Au2's d orbitals hold 9.74 electrons, and dxy + dx²−y² − (dxz + dyz)/2 − dz² is 0.00, with z along the axis of Vzz; Au3's d orbitals hold 9.76 electrons, and dxy + dx²−y² − (dxz + dyz)/2 − dz² is 0.00, with z along the axis of Vzz. These counts move charge from anions to cations, so they compare only between sites with like neighbours, and to about 0.03 electron. A positive imbalance makes Vzz more positive, but uneven p orbitals, which aren't counted, often outweigh it.", "The isomer shift is against a source in Pt, from the density at the nucleus by a straight line that is fitted to the measured shifts of 12 sites. It misses those by nearly a fifth of their range, so the shift isn't given as a value."]}, "run_times": {"this_property": ["r²SCAN single point with electric field gradients (16 atoms, 768 k-points, spin-polarised): 4.3 min on 16 vCPUs (Intel Xeon).", "r²SCAN single point with electric field gradients on a coarser k-mesh as a check (16 atoms, 400 k-points, spin-polarised): 82 s on 16 vCPUs (Intel Xeon).", "r²SCAN single point (16 atoms, 405 k-points, spin-polarised): 87 s on 16 vCPUs (AMD EPYC).", "Together these used 1.9 vCPU-hours."]}}